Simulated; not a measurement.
{"formula": "Na3Fe(CO3)(PO4)", "space_group": "P2_1/m", "property": "relaxed structure and formation energy", "method": {"name": "r²SCAN+U (U = 2.5 eV on Fe)", "program": "dft", "known_error": "On oxides and halides with a U in our tests, it missed measured formation enthalpies by 0.03 eV per atom and volumes by 1% on average. Its competing phases and elements may have used any of our builds. Put on one zero, their energies agreed within 0.13 meV per atom in nine of ten, but about one magnetic run in fifty ended in another state."}, "notes": ["A learned potential took the relaxation's first steps, and DFT finished it. No distortion of lower symmetry was looked for, except any that an order of spins or orbitals brings, so the crystal may be unstable against one.", "The hull is built from a list of measured and predicted phases of these elements, in the same method. Most of those were relaxed by a learned potential and then loosely by DFT, which in a few left the potential's cell as it was.", "The energies of the metals with a U, and of O₂, F₂ and Cl₂, each have a shift that is fitted to measured formation enthalpies.", "A label such as Na1 counts that element's sites, in the structure's order.", "The formation energy is relative to bcc Na, Fe's fitted energy, graphite, black P (measured enthalpies usually start from red P or else from white P, which lies higher) and O₂'s fitted energy.", "Our list of phases has no other structure of this formula, so none was compared.", "Its gap is called direct or indirect in the zone of the magnetic cell, which is twice as large as the crystal's primitive cell and folds its bands.", "In our tests on oxides, the gap in r²SCAN with a U missed measured ones by 0.5 eV on average, and was about as often too wide as too narrow.", "r²SCAN+U can choose the wrong magnetic order, or give one to a crystal that really has none."], "caution": "Some of these results are doubtful; see the notes after them.", "structure": {"cell": {"a": 5.137, "b": 6.559, "c": 8.983, "beta": 89.43}, "sites": [["Na", "2e", 0.2337, 0.25, 0.4179], ["Na", "4f", 0.2499, 0.5007, 0.7626], ["Fe", "2e", 0.7803, 0.25, 0.853], ["C", "2e", 0.7266, 0.25, 0.5585], ["P", "2e", 0.3001, 0.25, 0.0874], ["O", "2e", 0.1659, 0.25, 0.9361], ["O", "2e", 0.5172, 0.25, 0.6388], ["O", "2e", 0.5987, 0.25, 0.0644], ["O", "2e", 0.7144, 0.25, 0.4159], ["O", "2e", 0.9499, 0.25, 0.6234], ["O", "4f", 0.222, 0.0621, 0.1825]], "relaxed_in": "r²SCAN+U (U = 2.5 eV on Fe)", "before_relaxation": {"source": "a measured one from the Crystallography Open Database", "space_group": "P2_1/m", "cell": {"a": 5.149, "b": 6.629, "c": 8.955, "beta": 90.45}, "sites": [["Na", "2e", 0.2346, 0.25, 0.4177], ["Na", "4f", 0.2497, 0.5032, 0.7633], ["Fe", "2e", 0.7783, 0.25, 0.8553], ["C", "2e", 0.7304, 0.25, 0.5608], ["P", "2e", 0.2967, 0.25, 0.0859], ["O", "2e", 0.163, 0.25, 0.9343], ["O", "2e", 0.5247, 0.25, 0.6428], ["O", "2e", 0.5935, 0.25, 0.061], ["O", "2e", 0.715, 0.25, 0.4192], ["O", "2e", 0.9522, 0.25, 0.6259], ["O", "4f", 0.2209, 0.063, 0.1805]]}}, "values": {"formation_energy_eV_per_atom": -2.16, "energy_above_hull_meV_per_atom": 0, "band_gap_eV": 3.48, "gap_is_direct": true, "least_direct_gap_eV": 3.48, "density_g_per_cm3": 3.07, "volume_Å3_per_atom": 11.64, "magnetic_order": "antiferromagnetic", "kind_of_order_is_decided_in_this_method": true, "net_moment_μB_per_formula_unit": 0.0, "dimensions_of_bonding": 3, "is_polar": false, "nearest_neighbours_Å": {"C–O": 1.28, "P–O": 1.53, "Fe–O": 2.07, "Na–O": 2.3}, "neighbours": {"Na1": "6 O at 2.34 to 2.67 Å and 4 C (1 at 2.84, 1 at 2.88 and 2 at 3.29 Å)", "Na2": "7 O at 2.30 to 2.79 Å [distorted NaO₇ pentagonal bipyramid]", "Fe": "6 O at 2.07 to 2.36 Å [FeO₆ octahedron, uneven bonds, angles 58 to 119°]", "C": "3 O (1 at 1.28 and 2 at 1.29 Å) and 6 Na (2 at 2.84 to 2.88 and 4 at 3.29 to 3.32 Å)", "P": "4 O (1 at 1.53 and 3 at 1.55 Å)", "O1 and O3": "1 P at 1.53 to 1.55 Å, 1 Fe at 2.11 to 2.12 Å and 2 Na at 2.30 to 2.39 Å", "O2 and O5": "1 C at 1.29 Å, 1 Fe at 2.23 to 2.36 Å and 3 Na at 2.34 to 2.58 Å", "O4": "1 C at 1.28 Å and 4 Na (2 at 2.30, 1 at 2.47 and 1 at 2.67 Å)", "O6": "1 P at 1.55 Å, 1 Fe at 2.07 Å (P–O–Fe 135°) and 3 Na (1 at 2.45, 1 at 2.50 and 1 at 2.79 Å)"}, "shortest_distances_of_other_pairs_Å": {"Na–P": 2.99, "Na–Fe": 3.02, "Na–Na": 3.27}, "lowest_mixture_of_other_formulas": [{"formula": "NaFePO4", "space_group": "Pnma", "share_of_atoms": 0.538, "formation_energy_eV_per_atom": -2.311, "structure_is_from": "the Materials Project"}, {"formula": "Na2CO3", "space_group": "C2/m", "share_of_atoms": 0.462, "formation_energy_eV_per_atom": -1.949, "structure_is_from": "the Materials Project"}], "energy_above_that_mixture_meV_per_atom": -16}, "measured": ["Measured at an unlisted temperature: a = 5.149 Å, b = 6.629 Å, c = 8.955 Å and β = 90.45° (Mineralogiceskij Zhurnal 6, 79, 1984; COD 9016531). The relaxed volume is 1.0% smaller. In the measured cell, the relaxed fractional coordinates put every atom within 0.06 Å of its measured place.", "Measured: density 3.05 g/cm³ (bonshtedtite, X-ray cell).", "Measured: density 2.95 g/cm³ (bonshtedtite, specific gravity).", "Measured: volume 11.75 Å³/atom (300 K, diffraction).", "Measured: volume 11.69 Å³/atom (diffraction)."], "notes_on_the_results": {"notes": ["Through its 6 O, Na1 shares edges with 6 Na, 2 C and 1 P, and corners with 2 Na (Na–O–Na 179°) and 4 Fe. Through its 7 O, Na2 shares faces with 1 Na and 1 Fe, edges with 4 Na, 1 Fe and 1 P, and corners with 2 Na, 1 Fe, 3 C and 2 P. Through its 6 O, Fe shares faces with 2 Na, edges with 2 Na and 1 C, and corners with 6 Na and 4 P. Through its 3 O, C shares edges with 2 Na and 1 Fe, and corners with 6 Na. Through its 4 O, P shares edges with 3 Na, and corners with 4 Na and 4 Fe.", "Occupations of the d shells' natural orbitals, out of 1 for each spin, with U = 2.5 eV on Fe: Fe, majority 1.00 × 3, 0.99 × 2 and minority 0.99, 0.11, 0.07, 0.03 × 2.", "The electrons with a U may settle in several states, and this is the lowest that a search found in this cell."]}, "run_times": {"relaxation_and_ground_state": ["The learned potential PET-OMat, first guess at the structure, which DFT may not use (26 atoms): 11 s on 4 vCPUs (AMD EPYC).", "r²SCAN+U single point, 19 runs (spin-polarised): from 7 s (26 atoms, 36 k-points) to 53 s (52 atoms, 72 k-points) on 16 vCPUs (AMD EPYC), summing to 4.9 min.", "r²SCAN+U single point, 2 runs (26 atoms, light settings): 11 s (36 k-points) and 22 s (32 k-points, spin-polarised) on 4 vCPUs (AMD EPYC).", "r²SCAN+U search for the lowest filling of the orbitals (26 atoms, 12 k-points, spin-polarised, light settings): 3.0 min on 4 vCPUs (AMD EPYC).", "r²SCAN+U search for the lowest filling of the orbitals (52 atoms, 8 k-points, spin-polarised, light settings): 14 s on 16 vCPUs (AMD EPYC).", "r²SCAN+U relaxation (26 atoms, 36 k-points, spin-polarised, 7 steps): 26 s on 16 vCPUs (AMD EPYC).", "r²SCAN+U single point with band energies, 2 runs (52 atoms, 72 k-points, spin-polarised): 80 s (bands at 42 k-points) and 1.7 min (bands at 81 k-points) on 16 vCPUs (AMD EPYC).", "Together these used 2.6 vCPU-hours."]}}